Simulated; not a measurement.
{"material": "amorphous W₅₉Mo₃₁B₁₀", "family": "amorphous metals", "design": {"base": "W", "second": "Mo", "second_percent": 31, "third": "B", "third_percent": 10, "fourth": null, "fourth_percent": 0}, "nominal_atomic_percent": {"B": 10.0, "Mo": 31.0, "W": 59.0}, "method": "One cell of this glass, which learned potentials quenched from the melt and DFT then relaxed. One cell's values scatter about the glass's. So fast a quench leaves more disorder than a real glass has, and the composition may really crystallise or unmix. VASP then calculated the cells in r²SCAN at one k-point, without spin. A cell counts as relaxed if no force is over 0.15 eV/Å. For the moduli, our DFT code relaxed the atoms of this cell further, to a tolerance of 0.01 eV/Å, in r²SCAN at one k-point, at VASP's volume and with spin treated as in VASP. No atom moved by more than 0.04 Å. Our DFT code then relaxed the atoms again under each of six strains, at ±1%. A cell gives no moduli if an atom then moves by over 0.15 Å. One k-point is coarse for a metal, so a finer mesh could move the moduli either way. The moduli are Voigt's averages, an upper bound. Neighbours are counted within the mean of their solid-angle shells (but within 0.4 Å of the sum of their covalent radii for a pair of B or P with B, Si, P or Ge), and their means are over the atoms. The mean bond length averages each kind of bond's median. The formation energy is from the elements' crystals and molecules, whose runs had their own cutoff and k-meshes, with no correction.", "check_against_measurements": {"summary": "Against measurements on amorphous metals, this method's mean error, and its root-mean-square error in a change, were: density 3% high and 9% (31 cases); Young's modulus 9% low and 17% (58 cases, and 2 with no value). Over amorphous materials of all sorts, they were 1% high and 2% for 50 bond lengths, and 1% high and 13% for 53 coordination numbers. No formation energy or thermal conductivity was compared. Magnetisations were compared almost only for alloys rich in Fe, Co and Ni. The spins start parallel, so a dilute alloy can keep a moment here and really be no ferromagnet, as Co₄₅Y₅₅ did, with 0.12 T. Moduli for which DFT relaxed the atoms under strain, as here, weren't compared with measurements. In those that were, a learned potential proposed how the atoms shift, which relaxes them less fully, and so gives stiffer values. So this record's method is probably further below measured moduli, on average, than that comparison shows.", "properties": {"density": {"bar": "missed, with an error in a change of 9%, against a bar of 5.5% and 80% for predicting no change", "least_change_taken_as_resolved": "10%"}, "Young's modulus": {"bar": "unchecked", "least_change_taken_as_resolved": "22%"}}}, "atoms_in_the_cell": {"B": 10, "Mo": 31, "W": 59}, "density_g_per_cm3": 15.133, "youngs_modulus_gpa": 178.321, "mean_coordination": 12.4, "mean_bond_length_angstrom": 2.812, "formation_energy_ev_per_atom": 0.287, "bulk_modulus_gpa": 269.427, "shear_modulus_gpa": 64.159, "failures": [], "structure_from_the_learned_potential": {"cubic_cell_side_angstrom": 11.535, "positions_angstrom": {"B": [[0.075, 8.046, 10.624], [7.896, 9.754, 2.799], [7.815, 1.538, 3.848], [9.767, 8.342, 10.405], [0.49, 4.516, 6.822], [5.779, 7.6, 6.458], [2.7, 10.145, 2.819], [3.343, 10.203, 7.096], [10.213, 3.79, 2.876], [7.719, 5.321, 9.019]], "Mo": [[3.078, 11.04, 4.866], [8.965, 7.201, 8.497], [6.39, 5.474, 3.921], [9.931, 11.24, 2.299], [11.146, 3.059, 10.022], [0.07, 7.216, 4.38], [1.529, 4.453, 0.247], [7.228, 0.197, 10.563], [4.043, 0.315, 10.615], [8.991, 1.618, 8.789], [7.16, 5.764, 6.673], [3.716, 8.045, 7.458], [2.402, 3.267, 6.317], [1.296, 0.423, 2.605], [3.056, 2.387, 1.535], [8.058, 3.351, 10.537], [1.392, 11.532, 7.063], [3.424, 3.121, 10.644], [5.841, 4.542, 10.259], [2.003, 6.062, 5.783], [4.181, 4.873, 1.265], [2.58, 8.615, 4.434], [7.078, 8.643, 10.311], [11.299, 0.291, 9.223], [9.686, 8.586, 3.343], [5.636, 9.78, 3.436], [8.275, 3.842, 4.298], [10.928, 6.066, 10.145], [10.971, 4.385, 4.988], [7.102, 3.455, 7.857], [5.746, 2.15, 0.439]], "W": [[5.414, 10.247, 8.804], [6.908, 4.74, 1.309], [3.801, 4.502, 4.055], [5.539, 3.159, 5.816], [9.707, 4.476, 7.874], [11.402, 10.074, 11.407], [10.311, 7.545, 0.981], [9.23, 6.419, 5.457], [2.286, 10.35, 9.139], [5.304, 9.831, 5.996], [0.111, 5.554, 2.103], [1.367, 4.585, 8.742], [5.365, 6.924, 0.136], [7.163, 0.244, 2.08], [7.327, 8.117, 4.575], [7.028, 0.257, 7.378], [5.66, 1.777, 9.221], [8.652, 9.696, 0.576], [11.198, 9.094, 8.657], [9.664, 0.941, 11.422], [8.522, 2.493, 1.831], [11.268, 2.404, 7.219], [4.125, 0.805, 7.121], [5.853, 2.773, 2.939], [1.275, 1.119, 11.188], [3.497, 1.912, 4.238], [1.882, 7.296, 0.281], [2.485, 10.391, 0.591], [9.013, 5.849, 2.8], [1.325, 3.551, 3.342], [7.118, 7.762, 1.882], [0.846, 8.91, 2.268], [8.252, 10.869, 4.768], [8.193, 6.364, 11.031], [8.458, 1.997, 6.059], [4.315, 0.176, 2.265], [1.222, 8.921, 6.562], [3.914, 8.692, 10.333], [5.595, 10.089, 0.478], [11.497, 10.378, 4.483], [4.657, 7.199, 4.438], [10.134, 11.397, 6.741], [9.887, 8.876, 6.17], [10.204, 1.715, 3.976], [1.671, 7.402, 9.019], [4.498, 5.599, 6.567], [2.424, 6.361, 2.849], [0.921, 1.412, 5.059], [5.862, 0.68, 4.752], [2.146, 1.829, 8.794], [4.173, 3.676, 8.217], [11.392, 2.403, 1.476], [3.552, 5.835, 9.933], [7.477, 8.925, 7.217], [3.928, 8.423, 1.868], [8.921, 10.266, 9.224], [11.285, 6.584, 7.215], [5.95, 6.941, 8.733], [9.875, 4.439, 0.506]]}}, "structure_relaxed_by_dft": {"cubic_cell_side_angstrom": 11.519, "positions_angstrom": {"B": [[0.09, 8.047, 10.636], [7.931, 9.727, 2.814], [7.753, 1.587, 3.868], [9.736, 8.394, 10.376], [0.44, 4.517, 6.864], [5.791, 7.54, 6.413], [2.629, 10.146, 2.806], [3.379, 10.218, 7.094], [10.179, 3.748, 2.838], [7.661, 5.268, 8.963]], "Mo": [[3.098, 11.03, 4.859], [8.921, 7.189, 8.508], [6.39, 5.465, 3.816], [10.009, 11.162, 2.223], [11.184, 3.014, 10.03], [0.102, 7.207, 4.449], [1.506, 4.462, 0.291], [7.206, 0.203, 10.592], [4.026, 0.29, 10.614], [8.964, 1.621, 8.762], [7.183, 5.723, 6.603], [3.712, 8.051, 7.393], [2.328, 3.316, 6.316], [1.276, 0.435, 2.58], [3.104, 2.481, 1.612], [8.04, 3.306, 10.456], [1.422, 0.046, 6.989], [3.374, 3.104, 10.682], [5.817, 4.536, 10.277], [1.977, 6.034, 5.8], [4.171, 4.928, 1.25], [2.583, 8.616, 4.42], [7.072, 8.618, 10.296], [11.334, 0.292, 9.202], [9.714, 8.563, 3.337], [5.681, 9.803, 3.447], [8.258, 3.867, 4.231], [11.012, 6.046, 10.184], [10.854, 4.302, 5.029], [6.932, 3.435, 7.849], [5.722, 2.194, 0.456]], "W": [[5.453, 10.256, 8.822], [6.902, 4.746, 1.286], [3.775, 4.502, 4.078], [5.526, 3.207, 5.726], [9.72, 4.501, 7.993], [11.451, 10.071, 11.369], [10.252, 7.52, 0.926], [9.265, 6.456, 5.473], [2.333, 10.321, 9.108], [5.31, 9.79, 6.006], [0.061, 5.566, 2.095], [1.371, 4.595, 8.785], [5.366, 6.919, 0.106], [7.189, 0.242, 2.114], [7.349, 8.09, 4.6], [7.038, 0.276, 7.364], [5.58, 1.781, 9.27], [8.641, 9.705, 0.566], [11.2, 9.047, 8.649], [9.696, 0.911, 11.374], [8.495, 2.414, 1.732], [11.247, 2.401, 7.273], [4.185, 0.835, 7.122], [5.826, 2.755, 2.924], [1.347, 1.063, 11.233], [3.427, 1.917, 4.246], [1.922, 7.237, 0.282], [2.523, 10.289, 0.59], [9.008, 5.892, 2.76], [1.241, 3.594, 3.368], [7.153, 7.784, 1.852], [0.823, 8.851, 2.225], [8.245, 10.904, 4.732], [8.194, 6.26, 10.934], [8.407, 2.1, 6.085], [4.297, 0.183, 2.269], [1.241, 8.937, 6.553], [3.935, 8.682, 10.305], [5.613, 10.078, 0.501], [11.489, 10.357, 4.494], [4.672, 7.179, 4.355], [10.124, 11.423, 6.707], [9.85, 8.91, 6.195], [10.078, 1.618, 3.936], [1.711, 7.453, 9.019], [4.525, 5.555, 6.531], [2.387, 6.343, 2.88], [0.854, 1.453, 5.01], [5.844, 0.686, 4.773], [2.193, 1.798, 8.784], [4.089, 3.676, 8.178], [11.375, 2.362, 1.458], [3.528, 5.803, 9.929], [7.434, 8.899, 7.223], [3.93, 8.423, 1.91], [8.93, 10.286, 9.209], [11.29, 6.582, 7.244], [5.904, 6.866, 8.712], [9.86, 4.395, 0.453]]}}, "run_times": ["tight r²SCAN relaxation in our DFT code, 6 runs (100 atoms): 34 to 63 s each on 16 vCPUs (AMD EPYC).", "r²SCAN relaxations in our DFT code at a strain of each sign, 21 runs (100 atoms): 63 to 133 s each on 16 vCPUs (AMD EPYC, Intel Xeon)."]}